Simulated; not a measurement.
{"formula": "Rb6GeF12", "space_group": "R-3", "property": "relaxed structure and formation energy", "method": {"name": "r²SCAN", "program": "dft", "known_error": "On oxides and halides in our tests, it missed measured formation enthalpies by 0.07 eV per atom and volumes by 1% on average. Its competing phases and elements may have used any of our builds. Put on one zero, their energies agreed within 0.13 meV per atom in nine of ten, but about one magnetic run in fifty ended in another state."}, "notes": ["A learned potential took the relaxation's first steps, and DFT finished it. No distortion of lower symmetry was looked for, except any that an order of spins or orbitals brings, so the crystal may be unstable against one.", "The hull is built from a list of measured and predicted phases of these elements, in the same method. Most of those were relaxed by a learned potential and then loosely by DFT, which in a few left the potential's cell as it was.", "The states at the Fermi level are averaged over about 0.1 eV.", "A label such as F1 counts that element's sites, in the structure's order.", "The formation energy is relative to bcc Rb, diamond Ge and F₂ molecules.", "Our list of phases has no other structure of this formula, so none was compared.", "r²SCAN can give a metal moments that are too large, or that the real one lacks, and can choose the wrong order."], "caution": "Some of these results are doubtful; see the notes after them.", "structure": {"cell": {"a": 11.367, "c": 10.805}, "sites": [["Rb", "18f", 0.0688, 0.4833, 0.325], ["Ge", "3a", 0, 0, 0], ["F", "18f", 0.0367, 0.1455, 0.9047], ["F", "18f", 0.0812, 0.26, 0.402]], "relaxed_in": "r²SCAN", "before_relaxation": {"source": "a calculated one from the Alexandria database", "space_group": "R-3", "cell": {"a": 11.588, "c": 10.962}, "sites": [["Rb", "18f", 0.0711, 0.482, 0.3243], ["Ge", "3a", 0, 0, 0], ["F", "18f", 0.0407, 0.1466, 0.9045], ["F", "18f", 0.076, 0.2573, 0.4004]]}}, "values": {"formation_energy_eV_per_atom": -2.592, "energy_above_hull_meV_per_atom": 79, "cohesive_energy_eV_per_atom": 3.59, "band_gap_eV": 0.0, "states_at_fermi_level_per_eV_per_atom": 0.72, "unenhanced_sommerfeld_coefficient_mJ_per_K2_per_mol_of_atoms": 1.69, "density_g_per_cm3": 3.35, "volume_Å3_per_atom": 21.21, "magnetic_order": "ferromagnetic", "kind_of_order_is_decided_in_this_method": false, "net_moment_μB_per_formula_unit": 2.0, "dimensions_of_bonding": 3, "is_polar": false, "nearest_neighbours_Å": {"Ge–F": 1.81, "F–F": 2.35, "Rb–F": 2.71}, "neighbours": {"Rb": "7 F at 2.71 to 3.07 Å", "Ge": "6 F at 1.81 Å [GeF₆ octahedron]", "F1": "1 Ge at 1.81 Å and 3 Rb (1 at 2.91, 1 at 2.94 and 1 at 3.07 Å)", "F2": "1 F at 2.35 Å and 4 Rb (1 at 2.71, 2 at 2.74 and 1 at 2.77 Å)"}, "lowest_mixture_of_other_formulas": [{"formula": "Rb3GeF7", "space_group": "P4/mbm", "share_of_atoms": 0.579, "formation_energy_eV_per_atom": -2.981, "structure_is_from": "the Materials Project"}, {"formula": "RbF2", "space_group": "I4/mmm", "share_of_atoms": 0.316, "formation_energy_eV_per_atom": -2.038, "structure_is_from": "Alexandria"}, {"formula": "RbF", "space_group": "Fm-3m", "share_of_atoms": 0.105, "formation_energy_eV_per_atom": -2.87, "structure_is_from": "the Materials Project"}], "energy_above_that_mixture_meV_per_atom": 79}, "notes_on_the_results": {"notes": ["The magnetic order is undecided, since the lowest states are too close to rank with confidence.", "Any gap is under 0.05 eV. Its Fermi level lies less than 0.1 eV above a gap of about 1.1 eV, with 1 electron between them for every 19 atoms, and less than 0.1 eV below a gap of about 5.2 eV, with 2 holes between them for every 19 atoms. The crystal's carriers and moments are those of holes in its anions' p bands. A functional without exact exchange spreads such holes too far, and so can a hybrid on the same symmetric structure. A real crystal would probably trap them, on single anions or in bonds between two, and not be a magnetic metal."]}, "run_times": {"relaxation_and_ground_state": ["The learned potential PET-MAD, first guess at the structure, which DFT may not use (19 atoms): 16 s on 4 vCPUs (AMD EPYC).", "r²SCAN single point, 2 runs (19 atoms): 12 s (81 k-points, light settings) and 21 s (3×3×3 k-mesh, spin-polarised) on 4 vCPUs (Intel Xeon).", "r²SCAN single point, 12 runs (spin-polarised): from 16 s (38 atoms, 50 k-points, light settings) to 3.3 min (38 atoms, 5×5×5 k-mesh) on 16 vCPUs (Intel Xeon), summing to 11 min.", "r²SCAN relaxation (19 atoms, 5×5×5 k-mesh, spin-polarised, 6 steps): 18 s on 16 vCPUs (AMD EPYC).", "r²SCAN single point, 3 runs (19 atoms, 81 k-points, spin-polarised, light settings): 70 s to 2.5 min each on 16 vCPUs (Intel Xeon), summing to 5.5 min.", "r²SCAN single point with band energies, 2 runs (19 atoms, 250 k-points, spin-polarised): 39 s (bands at 36 k-points) and 69 s (bands at 108 k-points) on 16 vCPUs (Intel Xeon).", "Together these used 4.9 vCPU-hours."]}}